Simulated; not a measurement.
{"formula": "SrCo2Ge2", "space_group": "I4/mmm", "property": "orbital make-up of the electronic states", "method": {"name": "r²SCAN, with Löwdin's projections of the states", "program": "our DFT code", "known_error": "In our tests on 61 crystals, our DFT code and VASP agreed within 0.05 eV on a centre and 1 point on a share nine times in ten, but another choice of orbitals often changes a share by 10 to 60% of itself, and typically moves a centre by 0.1 eV, or by 0.3 for an early metal's d and 0.7 for a metal's p."}, "notes": ["Our DFT code projects the states on free atoms' orbitals, made orthogonal by Löwdin's method, and our own script averages over energy, so counts and shares are approximate.", "A shell's centre is the mean energy of the middle 80% of its filled states, over all its element's atoms, and its marks are the means around their 10% and 90% points. Its count includes its share of the bonds, so a formally empty shell has one too.", "Energies are from the Fermi level, and states are counted down to −12 eV, or −17 for Ge 4s and Ge 4p. A shell may have gaps between its marks, so its centre is a mean and needn't be a level. Weight in a distant band can pull a mark far out, and the centre too.", "Densities of states are of both spins, and are converged to about 5%, except beside narrow peaks and in dips. Those at the Fermi level are averaged over about 0.1 eV, so beside a steep edge they take in its tail.", "The rest of the states lies in shells that aren't named, such as most elements' outer s, or in no orbital, as between the atoms. Most metals' empty p shells aren't projected on, so their neighbours' counts and shares take in part of that weight.", "The empty d shell of Sr is projected on for the shares, and not for the counts.", "The d shell of Sr is wide enough to take in part of the neighbours' states, so its weight at the Fermi level can be too high.", "The remaining notes are on the crystal's structure and ground state.", "r²SCAN can give a metal moments that are too large, or that the real one lacks, and can choose the wrong order."], "caution": "The crystal's structure or ground state is in some doubt; see the notes after the results.", "structure": {"cell": {"a": 4.094, "c": 10.689}, "sites": [["Sr", "2a", 0, 0, 0], ["Co", "4d", 0, 0.5, 0.25], ["Ge", "4e", 0, 0, 0.3599]], "relaxed_in": "r²SCAN", "starting_structure": "a calculated one from the Materials Project"}, "values": {"filled_shells": {"Co 3d": {"electrons_per_atom": 7.9, "centre_eV": -2.11, "lower_mark_eV": -3.7, "upper_mark_eV": -0.8}, "Ge 4s": {"electrons_per_atom": 1.6, "centre_eV": -8.88, "lower_mark_eV": -10.2, "upper_mark_eV": -4.7}, "Ge 4p": {"electrons_per_atom": 3.3, "centre_eV": -2.98, "lower_mark_eV": -5.0, "upper_mark_eV": -0.9}}, "states_at_the_fermi_level_per_eV_per_atom": 0.29, "mean_states_per_eV_per_atom_in_ranges_from_the_fermi_level": {"−1.5 to 0 eV": 0.93, "−0.3 to 0 eV": 0.34, "0 to 0.3 eV": 0.28, "0 to 1.5 eV": 0.6}, "shares_at_the_fermi_level_percent": {"Co 3d": 52, "Ge 4p": 25, "Sr 4d": 11, "Ge 4s": 4, "the rest": 7}, "states_at_the_fermi_level_per_eV_per_atom_of_its_element": {"Sr 4d": 0.16, "Co 3d": 0.38, "Ge 4s": 0.031, "Ge 4p": 0.18}}, "ground_state": {"method": "r²SCAN", "program": "our DFT code", "energy_above_hull_meV_per_atom": 0, "magnetic_order": "antiferromagnetic"}, "notes_on_the_results": {"notes": ["Within 1.5 eV of the Fermi level the density of states, per eV and atom and averaged over about 0.1 eV, is highest (1.77) at −0.90 eV. It stays above half of that from −1.98 to −0.68 eV. Within 1.5 eV of the Fermi level it is lowest (0.27) at +0.15 eV.", "The remaining notes are on the crystal's structure and ground state.", "In its magnetic order, a distortion strains the crystal by up to 0.3%, which is averaged out in the structure that is given."]}, "run_times": {"this_property": ["Our DFT code, r²SCAN single point with density of states, 2 runs (10 atoms, 294 k-points, 2,028-point k-mesh for the density of states, spin-polarised): 61 to 77 s each on 16 vCPUs (AMD EPYC).", "Of these, the runs added for the analysis of the shells used 21 vCPU-minutes.", "Of these, the runs added for the analysis of the Fermi level used 16 vCPU-minutes."]}}